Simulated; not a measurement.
{"series": "O K edges: perfect cells of amorphous In–Zn oxides", "what_changes": "Zn's share of the cations, and the rate of cooling where the members' names differ in it", "about": "These values are gathered from the members' own records, and the series may have further members that aren't given here. A pair of members is compared in the methods that have both. The methods disagree on it if two put it in opposite orders, each by more than any stated margin, and it's otherwise too close to tell if one is within that margin. Signs are counted likewise. A percentage is null where the mean size is within the margin. Agreement between methods doesn't show that they're right.", "quantities": [{"quantity": "the mean over a film of the edge of an O drawn at random, in eV", "methods_and_checks": ["Plane-wave PAW DFT in VASP 6.6.1, with the potentials In_d, Ga_d_GW, Zn, O and H, at 450 eV, in a periodic amorphous cell of about 72 metal atoms, made self-consistent at the one k-point (¼, ¼, ¼). Each run begins with a rough one in PBEsol, which in a charged cell gives a BRMIX warning, as it starts from neutral atoms. Every run is a single point at a structure that r²SCAN relaxed in our DFT code, in a cell that a learned potential had quenched. The O K edge is the absorption of X-rays by one O's 1s electron, in the dipole approximation, as the mean of three polarisations. The cell is made self-consistent, without spin, with a whole 1s electron or half of one taken from that O and from the cell, in the meta-GGA r²SCAN or LAK. With that density held, the empty levels are found at four special k-points. A line's energy is its level, plus the cost in total energy of the whole hole in the same functional, plus one constant for each method, which puts crystalline ZnO's highest peak at 537.6 eV, the median of seven published spectra, which span 1.1 eV. Lines are Gaussians, 1 eV wide at half height, and there are no vibrations or excitations of a second electron. Everything is for 528 to 548 eV. The edge is where the cross-section first reaches 0.25 Mb, the mean energy is weighted by it, and a peak is a maximum that stands out by 3% of the highest. An initial-state shift is the depth of r²SCAN's 1s level with no hole, less the mean in the perfect cell. The O were drawn at random. In, Ga and Zn count as bonded to O within 2.65, 2.35 and 2.5 Å, and to H within 2.45, 2.2 and 2.25, and H to O within 1.3. At three sites in r²SCAN with a whole hole, a 3×3×3 mesh in place of the four k-points changed the cross-section by 1% on average, and moved the edge and peaks by at most 0.1 eV, though a faint peak can come or go. No larger cell was tried, and no second code has repeated a spectrum. Six measured peaks of crystalline β-Ga₂O₃, In₂O₃ and Mg(OH)₂ were compared with our nearest ones. On the scale that we had fixed beforehand, from the highest peaks of ZnO and MgO, r²SCAN's with a whole hole were 1.0 eV off on average, or 30% of the peaks' spacing, which misses our bar of 15%. That matched different peaks of MgO, so after seeing the spectra we set the scale here on ZnO alone. On it the miss is 0.5 eV (15%) with a whole hole in either functional, which is no fresh test. Half a hole does as well on the oxides, but gives no separate first peak in the hydroxide. The heights weren't checked, and we found no measured spectrum of a film like these or of a defect. The methods share their atoms, so they can agree on a difference that is only the sample's scatter."], "members": [{"member": "In:Ga:Zn = 1:0:0, cooled at 30 K/ps", "note": "Over 56 values, with a standard error of about 0.04.", "r²SCAN, whole hole": 531.54, "r²SCAN, half a hole": 531.39, "LAK, whole hole": 531.5}, {"member": "In:Ga:Zn = 5:0:1, cooled at 30 K/ps", "note": "Over 56 values, with a standard error of about 0.04.", "r²SCAN, whole hole": 531.47, "r²SCAN, half a hole": 531.32, "LAK, whole hole": 531.43}, {"member": "In:Ga:Zn = 2:0:1, cooled at 30 K/ps", "note": "Over 64 values, with a standard error of about 0.04.", "r²SCAN, whole hole": 531.56, "r²SCAN, half a hole": 531.4, "LAK, whole hole": 531.51}, {"member": "In:Ga:Zn = 1:0:1, cooled at 10 K/ps", "note": "Over 56 values, with a standard error of about 0.05.", "r²SCAN, whole hole": 531.66, "r²SCAN, half a hole": 531.48, "LAK, whole hole": 531.6}, {"member": "In:Ga:Zn = 1:0:2, cooled at 10 K/ps", "note": "Over 56 values, with a standard error of about 0.04.", "r²SCAN, whole hole": 531.75, "r²SCAN, half a hole": 531.56, "LAK, whole hole": 531.7}, {"member": "In:Ga:Zn = 1:0:3, cooled at 30 K/ps", "note": "Over 56 values, with a standard error of about 0.05.", "r²SCAN, whole hole": 531.87, "r²SCAN, half a hole": 531.67, "LAK, whole hole": 531.8}, {"member": "In:Ga:Zn = 1:0:5, cooled at 30 K/ps", "note": "Over 48 values, with a standard error of about 0.05.", "r²SCAN, whole hole": 531.84, "r²SCAN, half a hole": 531.65, "LAK, whole hole": 531.77}], "agreement": {"margin": 0.07, "all methods": {"on_each_member's_sign": {"agree": 7, "disagree": 0}, "on_each_pair's_order": {"agree": 17, "disagree": 0, "too_close_to_tell": 4}}, "r²SCAN, half a hole against r²SCAN, whole hole": {"on_each_member's_sign": {"agree": 7, "disagree": 0}, "on_each_pair's_order": {"agree": 18, "disagree": 0, "too_close_to_tell": 3}, "mean_difference": -0.174, "mean_absolute_difference_as_percent_of_the_mean_size": 0.0, "mean_absolute_difference_in_changes_between_members_as_percent_of_their_mean_size": 13.1}, "LAK, whole hole against r²SCAN, whole hole": {"on_each_member's_sign": {"agree": 7, "disagree": 0}, "on_each_pair's_order": {"agree": 17, "disagree": 0, "too_close_to_tell": 4}, "mean_difference": -0.0543, "mean_absolute_difference_as_percent_of_the_mean_size": 0.0, "mean_absolute_difference_in_changes_between_members_as_percent_of_their_mean_size": 8.0}}}, {"quantity": "the mean over a film of the mean energy of an O drawn at random, in eV", "methods_and_checks": ["Plane-wave PAW DFT in VASP 6.6.1, with the potentials In_d, Ga_d_GW, Zn, O and H, at 450 eV, in a periodic amorphous cell of about 72 metal atoms, made self-consistent at the one k-point (¼, ¼, ¼). Each run begins with a rough one in PBEsol, which in a charged cell gives a BRMIX warning, as it starts from neutral atoms. Every run is a single point at a structure that r²SCAN relaxed in our DFT code, in a cell that a learned potential had quenched. The O K edge is the absorption of X-rays by one O's 1s electron, in the dipole approximation, as the mean of three polarisations. The cell is made self-consistent, without spin, with a whole 1s electron or half of one taken from that O and from the cell, in the meta-GGA r²SCAN or LAK. With that density held, the empty levels are found at four special k-points. A line's energy is its level, plus the cost in total energy of the whole hole in the same functional, plus one constant for each method, which puts crystalline ZnO's highest peak at 537.6 eV, the median of seven published spectra, which span 1.1 eV. Lines are Gaussians, 1 eV wide at half height, and there are no vibrations or excitations of a second electron. Everything is for 528 to 548 eV. The edge is where the cross-section first reaches 0.25 Mb, the mean energy is weighted by it, and a peak is a maximum that stands out by 3% of the highest. An initial-state shift is the depth of r²SCAN's 1s level with no hole, less the mean in the perfect cell. The O were drawn at random. In, Ga and Zn count as bonded to O within 2.65, 2.35 and 2.5 Å, and to H within 2.45, 2.2 and 2.25, and H to O within 1.3. At three sites in r²SCAN with a whole hole, a 3×3×3 mesh in place of the four k-points changed the cross-section by 1% on average, and moved the edge and peaks by at most 0.1 eV, though a faint peak can come or go. No larger cell was tried, and no second code has repeated a spectrum. Six measured peaks of crystalline β-Ga₂O₃, In₂O₃ and Mg(OH)₂ were compared with our nearest ones. On the scale that we had fixed beforehand, from the highest peaks of ZnO and MgO, r²SCAN's with a whole hole were 1.0 eV off on average, or 30% of the peaks' spacing, which misses our bar of 15%. That matched different peaks of MgO, so after seeing the spectra we set the scale here on ZnO alone. On it the miss is 0.5 eV (15%) with a whole hole in either functional, which is no fresh test. Half a hole does as well on the oxides, but gives no separate first peak in the hydroxide. The heights weren't checked, and we found no measured spectrum of a film like these or of a defect. The methods share their atoms, so they can agree on a difference that is only the sample's scatter."], "members": [{"member": "In:Ga:Zn = 1:0:0, cooled at 30 K/ps", "note": "Over 56 values, with a standard error of about 0.03.", "r²SCAN, whole hole": 538.23, "r²SCAN, half a hole": 538.35, "LAK, whole hole": 538.22}, {"member": "In:Ga:Zn = 5:0:1, cooled at 30 K/ps", "note": "Over 56 values, with a standard error of about 0.03.", "r²SCAN, whole hole": 538.27, "r²SCAN, half a hole": 538.38, "LAK, whole hole": 538.25}, {"member": "In:Ga:Zn = 2:0:1, cooled at 30 K/ps", "note": "Over 64 values, with a standard error of about 0.03.", "r²SCAN, whole hole": 538.32, "r²SCAN, half a hole": 538.45, "LAK, whole hole": 538.29}, {"member": "In:Ga:Zn = 1:0:1, cooled at 10 K/ps", "note": "Over 56 values, with a standard error of about 0.04.", "r²SCAN, whole hole": 538.3, "r²SCAN, half a hole": 538.46, "LAK, whole hole": 538.27}, {"member": "In:Ga:Zn = 1:0:2, cooled at 10 K/ps", "note": "Over 56 values, with a standard error of about 0.03.", "r²SCAN, whole hole": 538.4, "r²SCAN, half a hole": 538.56, "LAK, whole hole": 538.37}, {"member": "In:Ga:Zn = 1:0:3, cooled at 30 K/ps", "note": "Over 56 values, with a standard error of about 0.03.", "r²SCAN, whole hole": 538.48, "r²SCAN, half a hole": 538.65, "LAK, whole hole": 538.44}, {"member": "In:Ga:Zn = 1:0:5, cooled at 30 K/ps", "note": "Over 48 values, with a standard error of about 0.03.", "r²SCAN, whole hole": 538.57, "r²SCAN, half a hole": 538.77, "LAK, whole hole": 538.53}], "agreement": {"margin": 0.05, "all methods": {"on_each_member's_sign": {"agree": 7, "disagree": 0}, "on_each_pair's_order": {"agree": 16, "disagree": 0, "too_close_to_tell": 5}}, "r²SCAN, half a hole against r²SCAN, whole hole": {"on_each_member's_sign": {"agree": 7, "disagree": 0}, "on_each_pair's_order": {"agree": 17, "disagree": 0, "too_close_to_tell": 4}, "mean_difference": 0.15, "mean_absolute_difference_as_percent_of_the_mean_size": 0.0, "mean_absolute_difference_in_changes_between_members_as_percent_of_their_mean_size": 26.0}, "LAK, whole hole against r²SCAN, whole hole": {"on_each_member's_sign": {"agree": 7, "disagree": 0}, "on_each_pair's_order": {"agree": 16, "disagree": 0, "too_close_to_tell": 5}, "mean_difference": -0.0286, "mean_absolute_difference_as_percent_of_the_mean_size": 0.0, "mean_absolute_difference_in_changes_between_members_as_percent_of_their_mean_size": 8.4}}}]}